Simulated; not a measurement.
{"formula": "CsFePuCl6", "space_group": "C2", "property": "band gap", "method": {"name": "HSE06, without phonons or spin–orbit coupling", "program": "dft", "known_error": "We have no test on such magnets, and in our tests on four magnetic dioxides of actinides HSE06 missed the measured gap by 0.3 eV on average."}, "notes": ["The least direct gap is taken within one spin.", "Excitations within a partly filled d shell can absorb light far below this gap.", "Spin–orbit coupling, which is left out, splits a partly filled f shell, and may change this gap markedly.", "Coordinates of k are in the reciprocal axes of the conventional cell.", "The remaining notes are on the crystal's structure and ground state.", "A partly filled 5f shell has several states in r²SCAN, and a calculation can end in one that is up to 0.1 eV per atom above the lowest, with another gap and another ranking of the magnetic orders.", "r²SCAN puts the filled 5f levels of plutonium too high and the empty ones too low, so the real gap may be much wider than r²SCAN's, as it was by 1.5 to 2 eV in our tests of three dioxides.", "r²SCAN+U+rVV10 can choose the wrong magnetic order, or give one to a crystal that really has none.", "With a U, an order of the d orbitals can distort a crystal far more than it really does."], "caution": "The crystal's structure or ground state is in some doubt; see the notes after the results.", "structure": {"cell": {"a": 6.7, "b": 11.825, "c": 7.672, "beta": 91.3}, "sites": [["Cs", "2a", 0, 0, 0], ["Fe", "2b", 0, 0.3369, 0.5], ["Pu", "2b", 0, 0.6629, 0.5], ["Cl", "4c", 0.1327, 0.4894, 0.3049], ["Cl", "4c", 0.1609, 0.193, 0.3035], ["Cl", "4c", 0.1971, 0.8246, 0.3145]], "relaxed_in": "r²SCAN+U+rVV10 (U = 2.5 eV on Fe)", "starting_structure": "a calculated one from the Alexandria database"}, "values": {"band_gap_eV": 3.42, "gap_type": "indirect", "valence_top_at": "zone-boundary point k = (0, 0, 0.5)", "conduction_bottom_at": "zone-boundary point k = (0, 1, 0)", "least_direct_gap_eV": 3.45, "least_direct_gap_at": "zone-boundary point k = (0.5, 0.5, 0)", "band_gap_with_spin_orbit_eV": null, "sizes_of_the_largest_moments_within_atomic_spheres_μB": {"Pu": 4.7, "Fe": 3.61}}, "ground_state": {"method": "r²SCAN+U+rVV10", "program": "dft", "energy_above_hull_meV_per_atom": 77, "band_gap_eV": 1.1, "band_gap_with_spin_orbit_eV": 0.95, "magnetic_order": "ferrimagnetic", "kind_of_order_is_decided_in_this_method": false}, "notes_on_the_results": {"notes": ["Both edges belong to the majority spin.", "HSE06 with spin–orbit coupling isn't set up here for magnets. The change that the coupling makes in r²SCAN+U+rVV10 would leave a gap of 3.27 eV, but what it does to this partly filled shell there needn't hold in HSE06.", "The remaining notes are on the crystal's structure and ground state.", "The crystal's relaxation began in space group P312 with 9 atoms in the primitive cell, and didn't keep that symmetry.", "The ground state's moments on plutonium are the spins alone, without the orbital moments that spin–orbit coupling brings. The real moments on plutonium, and their order, may be quite different, or they may vanish.", "The magnetic order is undecided, since the lowest states are too close to rank with confidence."]}, "run_times": {"this_property": ["HSE06 single point with band energies, 2 runs (9 atoms, 3×3×3 k-mesh, bands at 5 k-points, spin-polarised): 5.0 to 6.0 min each on 16 vCPUs (Intel Xeon).", "PBEsol+U single point, 2 runs (9 atoms, 12 k-points, spin-polarised): 13 to 35 s each on 4 vCPUs (Intel Xeon).", "PBEsol+U search for the lowest filling of the orbitals (9 atoms, 12 k-points, spin-polarised, light settings): 37 s on 4 vCPUs (Intel Xeon).", "Together these used 3.0 vCPU-hours."]}}